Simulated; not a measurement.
{"material": "amorphous In₆₄Sn₃₆ oxide", "family": "amorphous oxide semiconductors", "design": {"base": "In", "second": "Sn", "second_percent": 36, "third": null, "third_percent": 0, "fourth": null, "fourth_percent": 0}, "nominal_atomic_percent": {"In": 23.88, "O": 62.69, "Sn": 13.43}, "method": "One cell of this glass, which learned potentials quenched from the melt and DFT then relaxed. One cell's values scatter about the glass's. Springs kept the hot anions from pairing. So fast a quench leaves more disorder than a real glass has, and the composition may really crystallise or unmix. VASP then calculated the cells in r²SCAN+rVV10 at one k-point, without spin. A cell counts as relaxed if no force is over 0.15 eV/Å. A learned potential proposes how the ions follow a strain or a field, and directions in which it slides are pinned. That can leave one cell's modulus a fifth too high. The moduli are Voigt's averages, an upper bound. Neighbours are counted within 1.32 times the cation's usual distance to its three nearest anions, and their means are over the cations. The mean bond length averages each kind of bond's median. The formation energy is from the elements' crystals and molecules, whose runs had their own cutoff and k-meshes, with no correction. The electrons' responses are plain r²SCAN's. ε∞ is from our DFT code, by perturbation theory on a 3×3×3 mesh, with the cells as VASP had relaxed them. The ions' part of κ is VASP's, with Born charges from a finite field at one k-point. The spectrum is VASP's, of independent electrons on a 3×3×3 mesh, with the empty bands raised by HSE06's shift. Tauc's line is fitted where α is 30,000 to 200,000 per cm, and no gap is given where it ends well below the cells' lowest transitions. The index is at 633 nm, from our DFT code's ε∞, with that spectrum's dispersion.", "check_against_measurements": {"summary": "Against measurements on dense films and bulk glasses of oxides and oxynitrides, this method's mean error, and its root-mean-square error in a change, were: density 1% low and 5% (45 cases); Young's modulus 18% low and 21% (29 cases); index 1% high and 3% (34 cases); dielectric constant κ 3% low and 37% (76 cases); Tauc gap 13% low and 23% (31 cases, and 1 with no value). Over amorphous materials of all sorts, they were 1% high and 2% for 50 bond lengths, and 1% high and 13% for 53 coordination numbers. No formation energy or thermal conductivity was compared. Those cases had ε∞ from VASP's finite field at one k-point, so the index and κ with our DFT code's ε∞ haven't been compared with measurements.", "properties": {"density": {"bar": "met", "least_change_taken_as_resolved": "12%"}, "Young's modulus": {"bar": "missed, with an error in a change of 21% (23% among films), against a bar of 11% and 64% for predicting no change", "least_change_taken_as_resolved": "26%"}, "refractive index": {"bar": "missed, with an error in a change of 4.1% among films, against a bar of 3.5% and 19% for predicting no change", "least_change_taken_as_resolved": "7%"}, "dielectric constant κ": {"bar": "missed, with an error in a change of 37% (45% among films), against a bar of 15% and 90% for predicting no change", "least_change_taken_as_resolved": "57%"}, "mean bond length": {"bar": "missed, with an error in a change of 2.7% among films, against a bar of 2% and 22% for predicting no change", "least_change_taken_as_resolved": "4%"}, "mean coordination number": {"bar": "missed, with an error in a change of 13% (15% among films), against a bar of 10% and 69% for predicting no change", "least_change_taken_as_resolved": "17%"}}}, "atoms_in_the_cell": {"In": 24, "O": 64, "Sn": 14}, "density_g_per_cm3": 6.752, "youngs_modulus_gpa": 120.34, "mean_coordination": 5.711, "mean_bond_length_angstrom": 2.126, "formation_energy_ev_per_atom": -1.762, "static_dielectric_constant": 15.867, "refractive_index": 2.192, "bulk_modulus_gpa": 120.271, "shear_modulus_gpa": 45.131, "electronic_dielectric_constant": 4.478, "hse06_gap_between_levels_at_gamma_ev": 1.998, "failures": [], "structure_from_the_learned_potential": {"cubic_cell_side_angstrom": 11.029, "positions_angstrom": {"In": [[5.95, 2.27, 7.606], [4.5, 0.278, 4.077], [5.604, 8.444, 4.258], [10.107, 7.13, 7.788], [2.443, 5.904, 4.395], [4.227, 0.307, 0.182], [4.149, 10.279, 7.528], [3.883, 2.911, 2.687], [10.552, 7.145, 2.116], [1.82, 6.81, 10.521], [0.222, 9.927, 10.996], [5.011, 7.814, 10.36], [10.914, 4.022, 3.417], [0.69, 4.317, 8.238], [8.477, 8.617, 10.216], [5.193, 4.881, 5.781], [7.1, 10.178, 1.737], [10.335, 1.329, 5.581], [9.631, 1.14, 1.692], [9.494, 1.804, 9.122], [0.302, 10.021, 7.751], [3.773, 4.21, 10.037], [3.196, 8.698, 1.983], [7.827, 5.801, 4.454]], "O": [[3.733, 0.341, 9.29], [6.034, 0.233, 7.949], [10.521, 8.51, 3.707], [1.114, 6.468, 8.356], [8.022, 4.354, 10.591], [2.712, 2.29, 10.729], [2.808, 1.606, 4.378], [10.304, 3.226, 1.505], [6.026, 6.183, 0.303], [4.349, 9.83, 5.461], [2.365, 9.065, 7.934], [8.619, 7.035, 5.941], [4.141, 4.744, 3.702], [1.611, 4.774, 10.648], [0.949, 5.835, 2.895], [2.835, 0.977, 7.103], [3.97, 7.31, 3.373], [9.111, 6.984, 0.599], [2.032, 7.622, 5.543], [3.467, 0.826, 2.055], [3.461, 6.855, 0.884], [1.75, 2.967, 2.368], [9.526, 0.474, 7.605], [4.471, 4.062, 1.041], [5.02, 8.193, 8.078], [6.622, 9.041, 0.002], [6.364, 5.459, 7.623], [8.169, 6.861, 8.836], [7.955, 0.809, 2.821], [6.604, 6.185, 2.787], [10.556, 8.611, 6.386], [3.653, 9.333, 0.086], [7.932, 9.183, 8.147], [5.553, 3.089, 9.623], [8.544, 1.579, 10.893], [1.455, 4.11, 5.027], [0.848, 10.829, 5.859], [0.198, 2.771, 9.639], [8.994, 10.718, 5.28], [6.062, 0.932, 0.734], [0.562, 2.464, 6.945], [7.63, 8.669, 3.274], [9.389, 2.947, 4.507], [7.074, 1.447, 5.852], [10.84, 0.948, 3.527], [6.954, 4.076, 5.006], [9.241, 5.569, 2.931], [0.655, 0.735, 0.985], [7.932, 2.886, 8.2], [0.7, 0.18, 9.366], [4.5, 3.005, 6.295], [9.821, 5.038, 7.887], [2.62, 3.47, 8.255], [6.978, 9.16, 5.837], [9.289, 10.046, 0.749], [10.496, 8.692, 9.341], [5.505, 1.978, 3.583], [5.145, 9.791, 2.684], [2.01, 9.874, 3.27], [6.021, 6.803, 5.461], [7.278, 3.594, 1.937], [3.593, 6.366, 9.351], [1.004, 8.184, 0.856], [3.381, 5.661, 6.403]], "Sn": [[2.478, 2.684, 6.093], [8.858, 8.821, 4.838], [2.153, 1.512, 8.921], [7.683, 10.803, 6.885], [1.615, 0.861, 2.829], [7.943, 4.831, 8.655], [1.008, 9.143, 4.887], [0.98, 3.057, 0.488], [6.838, 7.577, 7.264], [7.426, 2.372, 4.031], [6.862, 2.672, 0.173], [2.942, 7.216, 7.51], [7.823, 5.552, 1.244], [4.787, 5.84, 2.011]]}}, "structure_relaxed_by_dft": {"cubic_cell_side_angstrom": 11.02, "positions_angstrom": {"In": [[5.946, 2.263, 7.598], [4.5, 0.277, 4.085], [5.603, 8.431, 4.253], [10.094, 7.129, 7.787], [2.45, 5.901, 4.388], [4.228, 0.29, 0.185], [4.144, 10.261, 7.529], [3.882, 2.905, 2.665], [10.545, 7.147, 2.119], [1.819, 6.813, 10.518], [0.224, 9.928, 10.989], [5.013, 7.802, 10.347], [10.909, 4.018, 3.422], [0.671, 4.302, 8.146], [8.47, 8.608, 10.209], [5.184, 4.874, 5.779], [7.102, 10.168, 1.736], [10.307, 1.33, 5.567], [9.613, 1.165, 1.682], [9.501, 1.803, 9.118], [0.294, 10.026, 7.743], [3.765, 4.207, 10.035], [3.188, 8.688, 1.983], [7.837, 5.783, 4.462]], "O": [[3.738, 0.343, 9.283], [6.026, 0.223, 7.943], [10.521, 8.519, 3.698], [1.103, 6.438, 8.337], [8.006, 4.355, 10.586], [2.707, 2.291, 10.73], [2.801, 1.595, 4.373], [10.287, 3.251, 1.5], [6.04, 6.186, 0.308], [4.327, 9.807, 5.456], [2.347, 9.055, 7.94], [8.618, 7.027, 5.945], [4.133, 4.733, 3.691], [1.663, 4.789, 10.71], [0.949, 5.839, 2.908], [2.82, 0.958, 7.092], [3.967, 7.305, 3.377], [9.115, 6.974, 0.592], [2.042, 7.619, 5.539], [3.463, 0.813, 2.048], [3.468, 6.836, 0.887], [1.749, 2.97, 2.368], [9.514, 0.462, 7.607], [4.53, 4.037, 1.027], [5.013, 8.187, 8.061], [6.611, 9.035, 11.017], [6.346, 5.452, 7.626], [8.154, 6.853, 8.844], [7.951, 0.8, 2.828], [6.607, 6.169, 2.796], [10.558, 8.597, 6.379], [3.637, 9.311, 0.073], [7.938, 9.167, 8.135], [5.544, 3.086, 9.605], [8.53, 1.593, 10.883], [1.444, 4.12, 5.053], [0.842, 10.834, 5.847], [0.188, 2.824, 9.627], [8.988, 10.704, 5.271], [6.065, 0.919, 0.728], [0.548, 2.446, 6.933], [7.634, 8.643, 3.265], [9.369, 2.965, 4.508], [7.057, 1.436, 5.836], [10.827, 0.989, 3.517], [6.94, 4.07, 5.01], [9.246, 5.57, 2.931], [0.65, 0.745, 0.978], [7.927, 2.877, 8.193], [0.686, 0.209, 9.36], [4.49, 2.993, 6.292], [9.79, 5.034, 7.849], [2.613, 3.466, 8.245], [6.969, 9.154, 5.827], [9.272, 10.039, 0.739], [10.502, 8.684, 9.339], [5.497, 1.973, 3.568], [5.147, 9.783, 2.682], [1.998, 9.871, 3.261], [6.016, 6.793, 5.462], [7.292, 3.579, 1.953], [3.586, 6.369, 9.34], [1.012, 8.189, 0.867], [3.374, 5.65, 6.402]], "Sn": [[2.476, 2.667, 6.083], [8.857, 8.807, 4.834], [2.162, 1.515, 8.919], [7.676, 10.79, 6.88], [1.61, 0.864, 2.822], [7.929, 4.823, 8.65], [1.02, 9.14, 4.888], [0.976, 3.075, 0.485], [6.829, 7.567, 7.257], [7.413, 2.375, 4.019], [6.836, 2.677, 0.183], [2.926, 7.204, 7.506], [7.83, 5.54, 1.253], [4.796, 5.83, 2.01]]}}, "run_times": ["melt and quench on the learned potential PET-MAD-S 1.6 (99 atoms): 5,874 s on 4 vCPUs (Intel Xeon).", "melt and quench on the learned potential PET-MAD-S 1.6, 2 runs (99 atoms): 2,923 to 5,347 s each on 16 vCPUs (AMD EPYC).", "r²SCAN response to a field in our DFT code, 4 runs (99 to 102 atoms): 30 to 36 s each on one H100."]}